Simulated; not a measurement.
{"formula": "GaTe", "space_group": "C2/m", "property": "an insulator's optical gap, which is its quasiparticle gap less the exciton's binding", "method": {"name": "G₀W₀ with the Wannier–Mott model, starting from the crystal as relaxed in r²SCAN+rVV10", "program": "dft", "as_run": ["Optical gap by G₀W₀, with the Wannier–Mott model in place of the Bethe–Salpeter equation, in the DFT code, from r²SCAN's states on its structure from r²SCAN+rVV10. Spin–orbit coupling, phonons and the ions' screening are left out."], "by_quantity": ["optical gap: G₀W₀ and the Wannier–Mott model, for the lowest exciton, which may be dark or indirect; with the binding by the Wannier–Mott model"], "in_general": "The lowest singlet exciton's binding energy is taken off G₀W₀'s gap from r²SCAN, which copper can make 1 eV too low. Spin–orbit coupling, phonons and the ions' screening are left out. The result missed 45 measured optical gaps above 3 eV by 0.4 eV on average, against HSE06's 0.8. It was 0.3 eV too high in d⁰ and f⁰ oxides under 5 eV, probably partly because our basis is incomplete, and averaged 0.3 too low above 5 eV. The DFT code calculates the quasiparticle levels and solves the equation. Our own scripts extrapolate both in k-points and basis, subtract the binding from the gap, and solve the Wannier–Mott model for an exciton that is too wide.", "caveats": ["No parameter was fitted to measurement, but r²SCAN is G₀W₀'s usual start here because it came nearest to measured gaps in tests, which may have included this crystal."]}, "notes": ["Optical gap by G₀W₀, with the Wannier–Mott model in place of the Bethe–Salpeter equation, in the DFT code, from r²SCAN's states on its structure from r²SCAN+rVV10. Spin–orbit coupling, phonons and the ions' screening are left out."], "caution": "Some of these results are doubtful; see the notes after them.", "values": {"optical_gap_by_G₀W₀_and_the_Wannier–Mott_model_in_eV": "1.89 (with the binding by the Wannier–Mott model)", "energy_of_the_lowest_direct_exciton_by_G₀W₀_and_the_Wannier–Mott_model_in_eV": 1.91, "excess_of_the_least_direct_gap_over_the_band_gap_by_G₀W₀_before_the_exciton_in_eV": 0.02, "binding_energy_of_the_exciton_that_the_optical_gap_counts_in_eV": "0.04 (by the Wannier–Mott model)", "band_gap_by_G₀W₀_before_the_exciton_in_eV": 1.93, "is_found_to_have_a_dark_or_weak_lowest_exciton_with_no_bright_line_within_0.4_eV_(counted_as_no_if_its_brightness_isn't_calculated)": false}, "structure": {"cell": {"a": 17.595, "b": 4.084, "c": 10.542, "beta": 105.27}, "sites": [["Ga", "4i", 0.0629, 0, 0.0825], ["Ga", "4i", 0.2604, 0, 0.6987], ["Ga", "4i", 0.3623, 0, 0.5829], ["Te", "4i", 0.0409, 0, 0.3254], ["Te", "4i", 0.3395, 0, 0.3248], ["Te", "4i", 0.345, 0, 0.9481]], "relaxed_in": "r²SCAN+rVV10", "starting_structure": "a measured one from the Crystallography Open Database"}, "notes_on_the_results": {"notes": ["Band gap by G₀W₀: 1.93 eV, indirect, from the zone-boundary point k = (1, 0, −0.5) to a point near k = (0.96, 0, −0.34). At their nearest, the two edges' k-points lie 0.10 Å⁻¹ apart. The least direct gap is 1.95 eV, at a point near k = (1, 0, −0.39). Here k is in the reciprocal axes of the conventional cell.", "The bands' curvature at r²SCAN's least direct gap suggests, by its mean over directions, an exciton with a radius of 28 Å, too wide for the equation's k-meshes, so the equation wasn't tried. The Wannier–Mott model stands in, with r²SCAN's masses and an electronic permittivity of 8.66 by perturbation theory. It gives a binding energy of 0.04 eV. The model is solved variationally, with a hydrogen-like orbit that has its own radius along each axis, since a mean over directions would bind this exciton too weakly. The exciton's brightness isn't calculated.", "Optical gap: 1.89 eV, with a numerical error of about 0.08 eV. The binding energy is taken off the band gap, which lies a little under the least direct one.", "Spin–orbit coupling narrows r²SCAN's gap by 0.05 eV, which isn't included."], "on_the_method": {"caveats": ["The bands' curvature at r²SCAN's least direct gap suggests, by its mean over directions, an exciton with a radius of 28 Å, too wide for the equation's k-meshes, so the equation wasn't tried. The Wannier–Mott model stands in, with r²SCAN's masses and an electronic permittivity of 8.66 by perturbation theory. It gives a binding energy of 0.04 eV."], "uncertainty_of_the_calculation": {"optical gap": "0.08 eV"}}}, "run_times": {"this_calculation": ["G₀W₀@r²SCAN quasiparticle energies with their ground state, 4 runs (12 atoms): from 65 s (3 k-points, 1,004 bands, 105 eV screening cutoff) to 9.9 min (10 k-points, 917 bands, 100 eV screening cutoff) on 16 vCPUs (Intel Xeon), summing to 23 min.", "G₀W₀@r²SCAN quasiparticle energies with their ground state (12 atoms, 3 k-points, 917 bands, 100 eV screening cutoff): 2.6 min on 4 vCPUs (Intel Xeon).", "G₀W₀@r²SCAN quasiparticle energies with their ground state (12 atoms, 3 k-points, 3,590 bands, 260 eV screening cutoff): 7.0 min on 60 vCPUs (AMD EPYC).", "r²SCAN+rVV10 single point with band energies (12 atoms, 36 k-points, bands at 8 k-points): 37 s on 4 vCPUs (Intel Xeon).", "r²SCAN single point, 2 runs (12 atoms): 17 s (36 k-points) and 28 s (120 k-points) on 4 vCPUs (Intel Xeon).", "r²SCAN single point with band energies, 2 runs (12 atoms): 13 s (36 k-points, bands at 63 k-points) and 14 s (120 k-points, bands at 53 k-points) on 16 vCPUs (Intel Xeon).", "r²SCAN single point with band energies, 5 runs (12 atoms): from 15 s (36 k-points, bands at 3 k-points) to 34 s (120 k-points, bands at 1 k-point) on 4 vCPUs (Intel Xeon), summing to 2.0 min.", "r²SCAN DFPT permittivity and Born charges with their ground state (12 atoms, 144 k-points, 1,664-point k-mesh for the field's response in a reduced basis): 12 min on 32 vCPUs (AMD EPYC).", "r²SCAN+SOC single point with band energies (12 atoms, 36 k-points, with a search for the band edges over many further k-points): 9.1 min on 16 vCPUs (AMD EPYC).", "Together these used 23 vCPU-hours."]}}